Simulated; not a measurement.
{"formula": "Sr3In2N4", "space_group": "C2/c", "property": "refractive index and optical absorption", "method": {"name": "r²SCAN by independent particles, moved to HSE06's gap, without excitons, local fields, phonons or spin–orbit coupling", "program": "dft", "known_error": "In our tests on 54 crystals with direct gaps over 1.2 eV, it missed the refractive index measured below the gap by 3% on average, while Abbe numbers were about a quarter too high, and absorption near the edge was often only half the measured."}, "notes": ["The onsets share the error of HSE06's gap. In our tests on 150 semiconductors to which it gave 1 to 4 eV, HSE06 missed the measured gap by 0.3 eV on average, and was up to about 1 eV too narrow in ionic ones.", "The remaining notes are on the crystal's structure and ground state.", "The gap in r²SCAN is typically 20 to 30% too narrow, by our tests."], "caution": "Some of these results are doubtful; see the notes after them.", "values": {"refractive_index_at_long_wavelengths": 2.47, "electronic_permittivity": 6.12, "refractive_index_at_589_nm": 2.78, "refractive_index_at_589_nm_by_polarisation": {"at 36° from a": 2.68, "at 37° from c": 2.81, "along b": 2.84}, "birefringence_at_long_wavelengths": 0.085, "birefringence_at_589_nm": 0.158, "abbe_number": null, "onset_of_direct_absorption_at_1_per_μm_eV": 1.84, "onset_above_band_gap_eV": 0.08, "onset_of_direct_absorption_at_10_per_μm_eV": 2.93, "direct_absorption_at_589_nm_per_μm": 4.1, "efficiency_of_an_ideal_solar_cell_0.5_μm_thick_by_direct_absorption_percent": 24.8}, "structure": {"cell": {"a": 11.507, "b": 9.126, "c": 6.096, "beta": 90.76}, "sites": [["Sr", "4e", 0, 0.1042, 0.25], ["Sr", "8f", 0.1141, 0.3634, 0.5511], ["In", "8f", 0.2037, 0.1189, 0.8994], ["N", "8f", 0.1134, 0.3277, 0.0128], ["N", "8f", 0.1555, 0.0862, 0.5574]], "relaxed_in": "r²SCAN", "starting_structure": "a calculated one from the Alexandria database"}, "ground_state": {"method": "r²SCAN", "program": "dft", "energy_above_hull_meV_per_atom": 110, "magnetic_order": "none"}, "notes_on_the_results": {"notes": ["Every transition is moved up by 0.53 eV, which makes the least direct gap 1.76 eV, as in HSE06. That is also its band gap.", "The transition across r²SCAN's least direct gap, at Γ, is allowed: its Kane energy 2|p|²/m is 2.13 eV, as a mean over polarisations.", "Some polarisation reaches 1 per μm at 1.77 eV, and at 1.99 eV all of them do, a spread of 0.22 eV. The first polarisation lies at 29° from c and the last along b, 90° apart.", "Up to 9 eV, the mean ε₂, smoothed by 0.1 eV, has a peak of 7.6 at 4.7 eV.", "Light of 589 nm lies above the direct gap, so the index there is the real part of a complex one, which we haven't tested and which can change fast with the wavelength. The mean index rises by 0.0008 from 656 to 486 nm, for an Abbe number of 2154.7, which doesn't count, since the crystal absorbs at or near those wavelengths.", "Sunlight (AM1.5G) offers 20.7 mA/cm² above the band gap of 1.76 eV, of which a film 500 nm thick on a mirror, with no reflection at its front, absorbs 18.5. With only the radiative loss of a perfect absorber with that gap, a film's efficiency would be 24.8%.", "The remaining notes are on the crystal's structure and ground state.", "Learned potentials relaxed some other structures of this formula and put them higher, and DFT didn't calculate them, so one may still be lower."]}, "run_times": {"this_property": ["HSE06 single point with band energies (18 atoms, 50 k-points, bands at 3 k-points): 20 s on 16 vCPUs (AMD EPYC).", "r²SCAN single point with independent-particle optics (18 atoms, 54 k-points, 170 bands, k·p interpolation between the k-points): 2.7 min on 4 vCPUs (Intel Xeon).", "r²SCAN single point with independent-particle optics (18 atoms, 54 k-points, 1 k-point for the optics, 55 empty bands): 49 s on 4 vCPUs (Intel Xeon).", "Together these used 19 vCPU-minutes."]}}